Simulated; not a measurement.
{"formula": "CuMnSbO6", "space_group": "P4_2nm", "property": "magnetic ordering temperature, exchange couplings and magnons", "method": {"name": "r²SCAN linear response, with a classical Monte Carlo", "program": "The DFT code and UppASD 6.0.2"}, "notes": ["These values belong to the calculated collinear order, which may well not be the real one, and another order would have others.", "The spins are turned slightly, with all the electrons free to relax, and the energy is mapped on E = −Σ J e·e over pairs of unit vectors, so a positive J favours parallel spins.", "The response leaves out the U with which the crystal was relaxed.", "The model leaves out anisotropy, which can hold a collinear order against a small gain.", "The Curie–Weiss temperature is much rougher than an ordering temperature, and can have the wrong sign where couplings compete.", "A coupling's neighbours are the number of such pairs that an atom of its first site has, on average.", "An element's sites are numbered as they come in the structure.", "The values leave out spin–orbit coupling.", "The remaining notes are on the crystal's structure and ground state.", "In our tests on ten oxides and oxychlorides of divalent Cu, the gap in r²SCAN with a U missed measured ones by 0.4 eV on average, and was from 1.0 too narrow to 0.4 too wide.", "r²SCAN+U can choose the wrong magnetic order, or give one to a crystal that really has none.", "Where Cu is beyond divalent, the gap and the moments can be false: r²SCAN with a U gave both to LaCuO₃, whose films are paramagnetic metals (Wang et al., arXiv:2504.07369, 2025)."], "caution": "Some of these results are doubtful; see the notes after them.", "values": {"neel_temperature_K": null, "mean_field_temperature_K": null, "curie_weiss_temperature_K": -65, "model_keeps_the_order": false, "magnon_bandwidth_meV": null, "mean_spins_with_what_they_induce_μB": {"Cu": 1.84, "Mn": 2.97}, "chief_couplings": [{"pair": "Cu–Mn", "distance_Å": 2.98, "neighbours": 1, "spins": "opposed", "J_meV": -6.3}, {"pair": "Cu–Mn", "distance_Å": 3.53, "neighbours": 2, "spins": "opposed", "J_meV": -2.0}, {"pair": "Cu–Mn", "distance_Å": 3.53, "neighbours": 1, "spins": "parallel", "J_meV": 0.9}, {"pair": "Cu–Mn", "distance_Å": 3.53, "neighbours": 1, "spins": "parallel", "J_meV": -0.1}, {"pair": "Cu–Cu", "distance_Å": 4.52, "neighbours": 4, "spins": "half opposed", "J_meV": -1.6}, {"pair": "Cu–Cu", "distance_Å": 5.51, "neighbours": 4, "spins": "half opposed", "J_meV": -0.7}, {"pair": "Cu–Cu", "distance_Å": 5.51, "neighbours": 4, "spins": "half opposed", "J_meV": 0.5}, {"pair": "Cu–Cu", "distance_Å": 6.39, "neighbours": 2, "spins": "opposed", "J_meV": -9.9}, {"pair": "Cu–Cu", "distance_Å": 6.39, "neighbours": 2, "spins": "opposed", "J_meV": -4.1}, {"pair": "Mn–Mn", "distance_Å": 5.51, "neighbours": 8, "spins": "half opposed", "J_meV": {"from": 0.6, "to": 1.0}}]}, "structure": {"cell": {"a": 4.518, "c": 8.989}, "sites": [["Cu", "2a", 0, 0, 0], ["Mn", "2a", 0, 0, 0.332], ["Sb", "2a", 0, 0, 0.6674], ["O", "4c", 0.1894, 0.1894, 0.1717], ["O", "4c", 0.1918, 0.1918, 0.495], ["O", "4c", 0.2014, 0.2014, 0.8332]], "relaxed_in": "r²SCAN+U (U = 3 eV on Cu and 1.7 eV on Mn)", "starting_structure": "a calculated one from the Alexandria database"}, "ground_state": {"method": "r²SCAN+U", "program": "dft", "energy_above_hull_meV_per_atom": 61, "magnetic_order": "antiferromagnetic"}, "notes_on_the_results": {"notes": ["In this calculation it is an insulator. The moments on O2 (0.12 μB) and O3 (0.14 μB) count as induced, and not as spins. Induced moments are by Hirshfeld's partitioning.", "All of one atom's couplings add up to: Cu +41.4, Mn +14.5 meV. In such a sum each counts as positive where it favours this order. The model fades them out between 7 and 14 Å, and each sum is of the faded ones, though the chief couplings are given whole. Pairs that the crystal's symmetry relates have different couplings in this order, which no Heisenberg model on a rigid lattice would give. The couplings are therefore averaged for all but the magnons, and then add up to: Cu +35.7, Mn +8.61 meV. In the model, parallel spins lie 24 meV per spin above this order, with the structure held.", "Cooling periodic samples in UppASD finds nothing that counts as another order, but minimising the model's energy in our own scripts finds a coplanar state, such as a spiral, 0.05 meV per spin below this order. That gain is 0.4% of that state's energy. In that state the Cu–Mn pairs at 3.53 Å that are opposed in this order have a mean cosine of 0.00, and the Cu–Mn pairs at 3.53 Å that are parallel in this order have a mean cosine of 0.00.", "In a classical Monte Carlo (UppASD) a sample that wasn't shaped for the lower state orders at 48 K, against 116 K in mean field. Since that state isn't the collinear order that was calculated, neither of its temperatures is given as a value. Couplings from small turns may not hold so far from the calculated order, so they suggest only that turning some spins would lower it.", "The response is on a k-mesh of 80 points, with a smearing of 0.05 eV.", "With the same couplings, quantum spins that all had one S would have mean-field and Curie–Weiss temperatures (S + 1)/S times as large as these classical ones. But the model's moments differ in size, and if the real spins do too, no such factor holds.", "For Cr, Mn, Fe and Ni, r²SCAN's couplings are usually too strong (judging by Alaei et al., arXiv:2504.15764). Classical spins order too low, which partly hides that in the temperature.", "On Cu, r²SCAN's magnons are probably too high, as Sr₂CuO₂Cl₂'s are by nearly half.", "The remaining notes are on the crystal's structure and ground state.", "In its magnetic order, a distortion shifts atoms by up to 0.02 Å, which is averaged out in the structure that is given."]}, "run_times": {"this_property": ["r²SCAN single point (36 atoms, 48 k-points, spin-polarised, light settings): 21 s on 16 vCPUs (AMD EPYC).", "r²SCAN single point with exchange couplings (36 atoms, 80 k-points, spin-polarised): 21 min on 16 vCPUs (Intel Xeon).", "UppASD, classical Heisenberg Monte Carlo temperature scan with the model's ground state and spin waves (8 spins and 1,076 couplings per cell, supercells of some thousands of spins): 5.2 min on 2 vCPUs (AMD EPYC).", "Together these used 5.8 vCPU-hours."]}}